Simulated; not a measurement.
{"material": "MgPd on 3C-SiC(110)", "family": "contacts to silicon carbide", "design": {"semiconductor": "3C-SiC", "face": "(110)", "contact": "MgPd"}, "name": "MgPd on 3C-SiC(110)", "semiconductor": "3C-SiC", "semiconductor_face": "(110)", "contact": "MgPd", "contact_structure": "relaxed from COD 1538006", "contact_space_group": "Pm-3m", "spin": "none, so any magnetic order is left out", "terminating_element": null, "segregated_element": null, "method": "Periodic cells of alternating semiconductor and contact, each with two interfaces and its own orientation of the contact, which takes the strain. The learned potential PET-MAD chose each cell's endings and arrangement. Our DFT code then relaxed all but the semiconductor's middle in r²SCAN (PAW, 480 eV). A barrier joins r²SCAN's Fermi level to the bulk's HSE06 band edges through the electrostatic potential in that middle, with spin–orbit coupling in the valence edge. It and the interface energy are means of the cell's two interfaces. The interface energy is against the bulk semiconductor and the strained contact, whose strain energy is the learned potential's, at the chemical potentials given, which are in the middle of any range that is left free, and against the pure element for any added atoms. That with no reservoir has each cell at the potentials that favour it least, of those that the two crystals allow. A relaxation has settled once its forces are under 0.12 eV/Å and the next step promises under 0.03 eV, or once they are under 0.35 eV/Å and two steps have gained under 0.03 eV.", "check_against_measurements": {"summary": "This method failed its comparison with measurements on such contacts. Against 8 published barriers of cleanly laid or reacted contacts on bare 6H-SiC, it was 0.39 eV off (root mean square), and 0.18 eV too high on average. Seven more, on oxygen-covered 3C-SiC, were 0.71 eV too low. Over all 15, the difference between two contacts was 0.51 eV off, which is worse than the 0.41 eV of predicting none, and had the right sign in only 12 of 23 pairs that differ by 0.2 eV or more. Most compounds, and interface energies, are unchecked. The calculated gaps are 0.11 to 0.14 eV under the measured ones in Hara's thesis (Kyoto University). So these values are this method's, and aren't known to be a real contact's.", "properties": {}}, "notes": ["with one cell, the barrier is that of the arrangement found, and another search could give a different one", "every interface is clean and at 0 K; the search lets the outer 3 to 4 Å of each crystal mix, which for a reactive metal can take up most or all of the contact, as that may be only 11 Å thick", "the search is short and can miss the lowest arrangement, and the barriers have no image lowering or band bending", "the k-mesh is shifted to leave out the zone's centre, so states at a band's very edge aren't sampled; a negative barrier means that the Fermi level lies in the band, and its size is rough", "VASP supplied the band edges' small steps from the k-mesh to the true extrema, and the spin–orbit shift"], "electron_barrier_eV": 0.28, "hole_barrier_eV": 1.95, "hse06_band_gap_eV": 2.22, "interface_energy_J_per_m2": 1.95, "interface_energy_with_no_reservoir_J_per_m2": 1.95, "values_are": "means over the cells", "cells_without_a_result": 0, "barrier_standard_error_eV": 0.27, "barrier_standard_error_is": "from the 0.27 eV by which such a contact's cells usually scatter", "chemical_potentials_against_the_elements_eV": {"Si": -0.36, "C": -0.36, "Mg": -0.72, "Pd": -0.72}, "cells": [{"contact_face": "(110)", "contact_strains_percent": [-2.4, -2.4], "area_angstrom2": 26.8, "formula": "C24Mg12Pd12Si24", "electron_barrier_eV": 0.28, "hole_barrier_eV": 1.95, "interface_energy_J_per_m2": 1.95, "k_mesh": [6, 6, 1], "largest_force_eV_per_angstrom": 0.1, "relaxation_settled": true, "thickest_mixed_layer_angstrom": 0.0, "contact_atoms": 24, "contact_atoms_over_3.6_angstrom_from_the_semiconductors": 16, "structure_from_the_learned_potential": {"lattice_angstrom": [[3.079, 4.354, 0.0], [-3.079, 4.354, 0.0], [-1.538, -0.006, 32.018]], "species": ["Mg", "Mg", "Pd", "Pd", "Pd", "Pd", "Mg", "Mg", "C", "C", "Si", "Si", "C", "C", "Si", "Si", "Si", "C", "Si", "C", "Si", "C", "Si", "C", "Si", "C", "Si", "C", "Si", "C", "Si", "C", "Si", "C", "Si", "C", "Si", "C", "Si", "C", "Si", "C", "Si", "C", "Si", "C", "Si", "C", "Si", "Si", "C", "C", "Si", "Si", "C", "C", "Mg", "Mg", "Pd", "Pd", "Pd", "Pd", "Mg", "Mg", "Mg", "Mg", "Pd", "Pd", "Mg", "Mg", "Pd", "Pd"], "cartesian_positions_angstrom": [[-1.54, 2.207, -12.666], [1.539, 2.207, -12.666], [0.0, 4.389, -12.533], [0.0, 0.035, -12.533], [0.0, 6.441, -10.422], [0.0, 2.088, -10.422], [-1.539, 4.3, -10.175], [1.539, 4.3, -10.175], [0.0, 3.28, -8.455], [0.0, 7.634, -8.455], [1.54, 2.232, -8.384], [-1.539, 2.232, -8.384], [1.54, 5.423, -6.928], [-1.539, 5.423, -6.928], [0.001, 0.002, -6.944], [0.001, 4.355, -6.944], [-1.539, 6.533, -5.377], [0.0, 7.62, -5.398], [-1.539, 2.179, -5.377], [0.0, 3.266, -5.398], [-3.079, 4.354, -3.848], [-1.539, 5.442, -3.848], [0.0, 4.354, -3.848], [1.539, 5.442, -3.848], [-1.539, 6.531, -2.309], [0.0, 7.619, -2.309], [-1.539, 2.177, -2.309], [0.0, 3.265, -2.309], [-3.079, 4.354, -0.77], [-1.539, 5.442, -0.77], [0.0, 4.354, -0.77], [1.539, 5.442, -0.77], [-1.539, 6.531, 0.77], [0.0, 7.619, 0.77], [-1.539, 2.177, 0.77], [0.0, 3.265, 0.77], [-3.079, 4.354, 2.309], [-1.539, 5.442, 2.309], [0.0, 4.354, 2.309], [1.539, 5.442, 2.309], [-1.539, 6.531, 3.848], [0.0, 7.619, 3.848], [-1.539, 2.177, 3.848], [0.0, 3.265, 3.848], [-3.079, 4.356, 5.378], [-1.54, 5.442, 5.397], [-0.001, 4.356, 5.378], [1.539, 5.442, 5.397], [1.538, 2.176, 6.946], [-1.54, 2.176, 6.946], [-0.001, 3.245, 6.927], [-0.001, 7.598, 6.927], [-0.0, 0.051, 8.385], [-0.0, 4.405, 8.385], [-1.54, 5.452, 8.455], [1.539, 5.452, 8.455], [0.001, 2.121, 10.179], [0.001, 6.474, 10.179], [-1.538, 4.264, 10.423], [1.541, 4.264, 10.423], [-1.539, 2.207, 12.537], [1.54, 2.207, 12.537], [0.001, 4.378, 12.671], [0.001, 0.025, 12.671], [0.0, 2.225, 14.844], [0.0, 6.579, 14.844], [1.54, 4.409, 14.907], [-1.538, 4.409, 14.907], [0.001, 0.047, 17.178], [0.001, 4.401, 17.178], [1.54, 2.232, 17.116], [-1.538, 2.232, 17.116]]}, "structure_relaxed_in_r2scan": {"lattice_angstrom": [[3.079, 4.354, 0.0], [-3.079, 4.354, 0.0], [-1.54, -0.006, 32.032]], "species": ["Mg", "Mg", "Pd", "Pd", "Pd", "Pd", "Mg", "Mg", "C", "C", "Si", "Si", "C", "C", "Si", "Si", "Si", "C", "Si", "C", "Si", "C", "Si", "C", "Si", "C", "Si", "C", "Si", "C", "Si", "C", "Si", "C", "Si", "C", "Si", "C", "Si", "C", "Si", "C", "Si", "C", "Si", "C", "Si", "C", "Si", "Si", "C", "C", "Si", "Si", "C", "C", "Mg", "Mg", "Pd", "Pd", "Pd", "Pd", "Mg", "Mg", "Mg", "Mg", "Pd", "Pd", "Mg", "Mg", "Pd", "Pd"], "cartesian_positions_angstrom": [[-1.538, 2.208, -12.669], [1.541, 2.208, -12.669], [0.001, 4.381, -12.544], [0.001, 0.027, -12.544], [0.002, 6.427, -10.416], [0.002, 2.073, -10.416], [-1.538, 4.287, -10.204], [1.541, 4.287, -10.204], [0.002, 3.277, -8.448], [0.002, 7.631, -8.448], [1.541, 2.223, -8.388], [-1.538, 2.223, -8.388], [1.541, 5.425, -6.916], [-1.538, 5.426, -6.916], [0.002, 0.004, -6.949], [0.001, 4.358, -6.949], [-1.539, 6.536, -5.385], [0.001, 7.623, -5.392], [-1.539, 2.182, -5.385], [0.0, 3.269, -5.392], [-3.079, 4.354, -3.848], [-1.539, 5.442, -3.848], [0.0, 4.354, -3.848], [1.539, 5.442, -3.848], [-1.539, 6.531, -2.309], [0.0, 7.619, -2.309], [-1.539, 2.177, -2.309], [0.0, 3.265, -2.309], [-3.079, 4.354, -0.77], [-1.539, 5.442, -0.77], [0.0, 4.354, -0.77], [1.539, 5.442, -0.77], [-1.539, 6.531, 0.77], [0.0, 7.619, 0.77], [-1.539, 2.177, 0.77], [0.0, 3.265, 0.77], [-3.079, 4.354, 2.309], [-1.539, 5.442, 2.309], [0.0, 4.354, 2.309], [1.539, 5.442, 2.309], [-1.539, 6.531, 3.848], [0.0, 7.619, 3.848], [-1.539, 2.177, 3.848], [0.0, 3.265, 3.848], [-3.078, 4.359, 5.384], [-1.539, 5.446, 5.391], [0.0, 4.36, 5.384], [1.54, 5.446, 5.391], [1.538, 2.181, 6.948], [-1.541, 2.181, 6.948], [-0.001, 3.248, 6.914], [-0.001, 7.602, 6.915], [-0.001, 0.046, 8.386], [-0.001, 4.4, 8.386], [-1.541, 5.454, 8.446], [1.538, 5.454, 8.446], [0.0, 2.11, 10.203], [0.0, 6.464, 10.203], [-1.539, 4.25, 10.414], [1.54, 4.25, 10.414], [-1.539, 2.203, 12.542], [1.54, 2.203, 12.542], [0.0, 4.383, 12.667], [0.0, 0.029, 12.666], [0.0, 2.225, 14.852], [0.0, 6.579, 14.852], [1.54, 4.409, 14.902], [-1.539, 4.409, 14.902], [0.0, 0.047, 17.177], [0.0, 4.4, 17.177], [1.54, 2.231, 17.127], [-1.539, 2.231, 17.127]]}}], "run_times": ["structure search with the learned potential PET-MAD, 2 runs (72 to 119 atoms): 468 to 538 s each on 16 vCPUs (AMD EPYC).", "r²SCAN relaxation in our DFT code (72 atoms): 68 s on 16 vCPUs (Intel Xeon).", "r²SCAN single point in our DFT code (72 atoms): 130 s on 16 vCPUs (Intel Xeon)."]}